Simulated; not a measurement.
{"formula": "Ba2Cu2AmNbO8", "space_group": "P4/mmm", "property": "relaxed structure and formation energy", "method": {"name": "r²SCAN", "program": "dft", "known_error": "On compounds of Pa to Cm in our tests, with or without rVV10, it missed over 50 measured formation enthalpies by 0.07 to 0.08 eV per atom and 147 volumes by 2.2% on average."}, "notes": ["DFT took every step of the relaxation. No distortion of lower symmetry was looked for, except any that an order of spins or orbitals brings, so the crystal may be unstable against one.", "The values with spin–orbit coupling rest on a further run, with no atom moved and the spins started along c. All the others leave it out. With Pa to Cm we haven't tested the coupling's effect on the formation energy against measurement, and it can differ much between functionals and between programs.", "The hull is built from a list of measured and predicted phases of these elements, in the same method. Most of those were relaxed by a learned potential and then loosely by DFT, which in a few left the potential's cell as it was.", "In our tests the cohesive energies of 22 transition metals missed by 0.4 eV per atom on average, and a compound carries its elements' errors in proportion.", "In our tests the cohesive energies of Th to Cm missed by up to 1 eV per atom.", "The density takes Am's mass number as 243.", "A label such as O1 counts that element's sites, in the structure's order.", "Our list of phases has no other structure of this formula, so none was compared.", "Nearly all the compounds of Am from which the hull is built are copies of like elements' compounds, so a missing competing phase is likelier than usual.", "r²SCAN binds monovalent Cu in oxides too weakly against divalent Cu and the metal, by about 0.1 eV for each Cu atom in our test against measurement. So it makes Cu₂O unstable against CuO and Cu, though the real one is stable.", "A partly filled 5f shell has several states in r²SCAN, and a calculation can end in one that is up to 0.1 eV per atom above the lowest, with another gap and another ranking of the magnetic orders. In our tests against measurement, r²SCAN bound trivalent americium too weakly, by about 0.8 eV for each Am atom, and tetravalent by 0.4. So it can make americium divalent where it really isn't.", "The moments on americium are the spins alone, without the orbital moment. In trivalent americium, the usual kind, the orbital moment cancels the spin, so americium may really have no moment.", "Americium has no stable isotope, so this crystal is radioactive.", "Without a U, r²SCAN can turn an insulating oxide or halide with moments into a metal.", "r²SCAN can give a metal moments that are too large, or that the real one lacks, and can choose the wrong order."], "caution": "Some of these results are doubtful; see the notes after them.", "values": {"formation_energy_eV_per_atom": -2.521, "energy_above_hull_meV_per_atom": 11, "cohesive_energy_eV_per_atom": 5.62, "band_gap_eV": 0.0, "states_at_fermi_level_per_eV_per_atom": 0.14, "unenhanced_sommerfeld_coefficient_mJ_per_K2_per_mol_of_atoms": 0.32, "density_g_per_cm3": 7.69, "volume_Å3_per_atom": 13.35, "magnetic_order": "antiferromagnetic", "kind_of_order_is_decided_in_this_method": true, "net_moment_μB_per_formula_unit": 0.0, "formation_energy_with_spin_orbit_eV_per_atom": -2.536, "band_gap_with_spin_orbit_eV": 0.0, "states_at_fermi_level_with_spin_orbit_per_eV_per_atom": 0.23, "dimensions_of_bonding": 3, "is_polar": false, "nearest_neighbours_Å": {"Nb–O": 1.96, "Cu–O": 1.98, "Am–O": 2.46, "Ba–O": 2.82}, "neighbours": {"Ba": "12 O (4 at 2.82, 4 at 2.93 and 4 at 3.07 Å) [BaO₁₂ cuboctahedron]", "Cu": "5 O (4 at 1.98 and 1 at 2.39 Å) [CuO₅ square pyramid]", "Am": "8 O at 2.46 Å [AmO₈ cube]", "Nb": "6 O (2 at 1.96 and 4 at 1.98 Å) [NbO₆ octahedron]", "O1": "2 Nb at 1.98 Å (180° apart) and 4 Ba at 3.07 Å", "O2": "1 Nb at 1.96 Å, 1 Cu at 2.39 Å (Nb–O–Cu 180°) and 4 Ba at 2.82 Å", "O3": "2 Cu at 1.98 Å (172° apart), 2 Am at 2.46 Å and 2 Ba at 2.93 Å"}, "shortest_distances_of_other_pairs_Å": {"Cu–Am": 3.23, "Cu–Cu": 3.23, "Ba–Cu": 3.45, "Ba–Am": 3.63, "Ba–Nb": 3.65, "Ba–Ba": 3.96, "Am–Am": 3.96, "Nb–Nb": 3.96}, "lowest_mixture_of_other_formulas": [{"formula": "Ba3CuNb2O9", "space_group": "C2/m", "share_of_atoms": 0.536, "formation_energy_eV_per_atom": -2.877, "structure_is_from": "our own calculations"}, {"formula": "BaAmO3", "space_group": "R-3c", "share_of_atoms": 0.179, "formation_energy_eV_per_atom": -3.08, "structure_is_by_analogy": true}, {"formula": "CuO", "space_group": "C2/c", "share_of_atoms": 0.143, "formation_energy_eV_per_atom": -0.771, "structure_is_from": "the Materials Project"}, {"formula": "AmO2", "space_group": "Fm-3m", "share_of_atoms": 0.107, "formation_energy_eV_per_atom": -3.092}, {"formula": "Cu", "share_of_atoms": 0.036}], "energy_above_that_mixture_meV_per_atom": 11}, "structure": {"cell": {"a": 3.956, "c": 11.938}, "sites": [["Ba", "2g", 0, 0, 0.3038], ["Cu", "2h", 0.5, 0.5, 0.1353], ["Am", "1a", 0, 0, 0], ["Nb", "1d", 0.5, 0.5, 0.5], ["O", "2e", 0, 0.5, 0.5], ["O", "2h", 0.5, 0.5, 0.3356], ["O", "4i", 0, 0.5, 0.1231]], "relaxed_in": "r²SCAN", "before_relaxation": {"source": "a guess, made by putting other elements into another crystal's structure, with its cell estimated from like compounds, by learned potentials and a fit to DFT's volumes", "space_group": "P4/mmm", "cell": {"a": 3.943, "c": 12.056}, "sites": [["Ba", "2g", 0, 0, 0.3041], ["Cu", "2h", 0.5, 0.5, 0.1391], ["Am", "1a", 0, 0, 0], ["Nb", "1d", 0.5, 0.5, 0.5], ["O", "2e", 0, 0.5, 0.5], ["O", "2h", 0.5, 0.5, 0.3361], ["O", "4i", 0, 0.5, 0.1246]]}}, "notes_on_the_results": {"notes": ["The states at the Fermi level are averaged over about 0.1 eV. Its bands overlap so little that this average may be what gives it most of them, so they and the Sommerfeld coefficient are only rough.", "Through its 12 O, Ba shares faces with 5 Ba, 4 Cu, 1 Am and 4 Nb, and corners with 8 Ba and 4 Am. Through its 5 O, Cu shares faces with 4 Ba, edges with 4 Am, and corners with 4 Cu (Cu–O–Cu 172°) and 1 Nb. Through its 8 O, Am shares faces with 2 Ba, edges with 8 Cu and 4 Am, and corners with 8 Ba. Through its 6 O, Nb shares faces with 8 Ba, and corners with 2 Cu and 4 Nb (Nb–O–Nb 180°).", "The formation energy is relative to bcc Ba, fcc Cu, distorted double hcp Am (antiferromagnetic in r²SCAN, unlike the real metal), bcc Nb and O₂ molecules.", "The relaxed crystal is itself among the listed phases, one built by analogy with a form of Ba₂NdCu₂NbO₈.", "Any gap is under 0.05 eV, as the valence and conduction bands touch or nearly do. r²SCAN puts the filled 5f levels of americium too high and the empty ones too low, which can close a gap.", "With spin–orbit coupling it has no gap, as the valence and conduction bands overlap by at least 0.15 eV. Without it there is none, as they touch."]}, "run_times": {"relaxation_and_ground_state": ["r²SCAN single point, 11 runs (14 atoms, spin-polarised): from 61 s (50 k-points) to 2.9 min (128 k-points, light settings) on 4 vCPUs (Intel Xeon), summing to 22 min.", "r²SCAN single point, 9 runs (spin-polarised): from 24 s (28 atoms, 72 k-points, light settings) to 1.7 min (28 atoms, 243 k-points) on 16 vCPUs (Intel Xeon), summing to 6.4 min.", "r²SCAN relaxation, 2 runs (spin-polarised): 96 s (14 atoms, 196 k-points, 9 steps) and 5.8 min (28 atoms, 100 k-points, 7 steps) on 16 vCPUs (Intel Xeon).", "r²SCAN single point with band energies, 2 runs (28 atoms, 243 k-points, spin-polarised): 1.8 min (bands at 112 k-points) and 2.4 min (bands at 11 k-points) on 16 vCPUs.", "r²SCAN single point with density of states (28 atoms, 64 k-points, 512-point k-mesh for the density of states, spin-polarised): 1.9 min on 16 vCPUs (Intel Xeon).", "r²SCAN+SOC single point with density of states (28 atoms, 64 k-points, 512-point k-mesh for the density of states): 14 min on 16 vCPUs (Intel Xeon).", "r²SCAN+SOC single point with band energies (28 atoms, 64 k-points, bands at 10 k-points): 7.3 min on 16 vCPUs (Intel Xeon).", "Together these used 12 vCPU-hours."]}}